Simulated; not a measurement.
{"formula": "MgZnO2", "space_group": "R-3m", "property": "surface energy and band edges", "of": {"face": "(1 1 -2 0)", "termination": "MgZnO2, with MgZnO2 at 1.50 Å beneath it as cut"}, "method": {"name": "r²SCAN on a slab, with HSE06 for the band edges that are marked so", "program": "dft", "known_error": "In our tests on ten faces, ionisation energies were on average 0.4 eV off in HSE06 and 0.8 in r²SCAN, and up to 1.1 and 1.7 too low (MgO), and seven faces' affinities 0.3 and 0.4 eV off on average, and up to 0.9 and 1.2; the surface energy is untested."}, "notes": ["The band edges are the crystal's own, and leave out the face's states in the gap.", "The cut breaks 15.8 Mg–O (2.10 Å) and 15.8 Zn–O (2.14 Å) bonds per nm², for the two new faces together.", "The slab is bare and stoichiometric. A learned potential (PET-OMat) chose its cut and starting positions, from which r²SCAN relaxed it, with its middle held. A reconstruction may have been missed.", "The remaining notes are on the crystal's structure and ground state.", "The gap in r²SCAN is typically 20 to 30% too narrow, by our tests."], "structure": {"cell": {"a": 3.001, "c": 14.626}, "sites": [["Mg", "3a", 0, 0, 0], ["Zn", "3b", 0, 0, 0.5], ["O", "6c", 0, 0, 0.2523]], "relaxed_in": "r²SCAN", "starting_structure": "a calculated one from the Alexandria database", "slab": {"atoms": 44, "thickness_A": 16.5, "surface_cell": {"a": 5.17, "b": 5.2, "gamma": 109.6}}}, "values": {"surface_energy_J_per_m2": 2.04, "ionisation_energy_eV": 5.6, "electron_affinity_eV": 2.22, "ionisation_energy_hse06_eV": 6.25, "electron_affinity_hse06_eV": 1.78, "gap_at_face_eV": 1.79, "filled_surface_states_above_valence_top_eV": 0.66, "empty_surface_states_below_conduction_bottom_eV": 0.93, "tensile_surface_stress_averaged_over_directions_N_per_m": 1.7, "outer_atoms_move_out_from_slab_middle_A": {"Mg": -0.11, "Zn": -0.15, "O": -0.05}}, "ground_state": {"method": "r²SCAN", "program": "dft", "energy_above_hull_meV_per_atom": 50, "magnetic_order": "none"}, "run_times": {"this_property": ["The learned potential PET-OMat, first guess at the structure, which DFT may not use (4 atoms): 9 s on 4 vCPUs (Intel Xeon).", "The learned potential PET-OMat, screening and relaxations of candidate slabs, 3 runs (at most 128 atoms): from 19 s (1 face) to 1.7 min (12 faces) on 16 vCPUs, summing to 2.8 min.", "r²SCAN relaxation in a fixed cell, 6 runs (cell with vacuum): from 9 s (28 atoms, 18 k-points, 4 steps) to 34 s (88 atoms, 9 k-points, 4 steps) on 16 vCPUs (AMD EPYC), summing to 1.8 min.", "r²SCAN single point, 7 runs: from 5 s (4 atoms, 256 k-points) to 21 s (28 atoms, 16 k-points, cell with vacuum) on 4 vCPUs (AMD EPYC), summing to 91 s.", "r²SCAN single point, 5 runs (cell with vacuum): from 11 s (40 atoms, 28 k-points) to 41 s (88 atoms, 12 k-points) on 16 vCPUs (AMD EPYC), summing to 94 s.", "r²SCAN single point with band energies, 3 runs (cell with vacuum): from 22 s (40 atoms, 28 k-points, bands at 37 k-points) to 64 s (88 atoms, 12 k-points, bands at 20 k-points) on 16 vCPUs (AMD EPYC), summing to 1.9 min.", "r²SCAN single point with band energies (4 atoms, 196 k-points, bands at 1 k-point): 5 s on 4 vCPUs (AMD EPYC).", "HSE06 single point with band energies (4 atoms, 196 k-points, bands at 2 k-points): 7 s on 16 vCPUs (AMD EPYC).", "HSE06 single point, 3 runs (cell with vacuum): from 95 s (28 atoms, 12 k-points) to 9.1 min (56 atoms, 4 k-points) on 16 vCPUs (AMD EPYC), summing to 12 min.", "Together these used 5.6 vCPU-hours.", "These runs were for 3 cuts of its faces together."]}}